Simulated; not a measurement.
{"formula": "TiH2Br3", "space_group": "P6_3/mmc", "property": "electric field gradients and quadrupole couplings", "method": {"name": "r²SCAN+U+rVV10 (U = 1.4 eV on Ti)", "program": "dft", "known_error": "In our tests on 74 crystals, none a known magnet or with a U, 83 quadrupole couplings lay typically 10% from the measured ones, but small ones can be far off, and in four salts with nearly degenerate d orbitals Fe's Mössbauer splittings were mostly 1.6 to 3 times too large."}, "notes": ["The gradients are for atoms at rest. Vzz is the tensor's principal value of largest size. A coupling is the size of eQVzz/h, for the isotope's tabulated quadrupole moment Q (Stone, IAEA, INDC(NDS)-0833, 2021).", "The gradients are those of the magnetic state, whose order, uneven filling of the orbitals or slight distortion can give a site a gradient or an asymmetry that the structure's symmetry forbids. Where it makes a site's atoms differ, the largest is given. An NQR line leaves out the hyperfine field of that order, which would split it.", "Our tests had no ²H.", "The remaining notes are on the crystal's structure and ground state.", "In our tests on five chlorides and bromides, the gap in r²SCAN with a U was up to 1.5 eV too narrow.", "r²SCAN+U+rVV10 can choose the wrong magnetic order, or give one to a crystal that really has none.", "A U can give moments to a compound with one d electron that really has none, as it does the metal SrVO₃, and VO₂, whose ions really pair."], "caution": "The crystal's structure or ground state is in some doubt; see the notes after the results.", "values": {"sites": {"Ti": {"Vzz_1e21_V_per_m2": -9.16, "asymmetry": 0.0, "isotope": "49Ti", "quadrupole_coupling_size_MHz": 54.7, "highest_NQR_line_MHz": 11.7}, "H": {"Vzz_1e21_V_per_m2": 3.25, "asymmetry": 0.0, "isotope": "2H", "quadrupole_coupling_size_MHz": 0.225, "highest_NQR_line_MHz": 0.169}, "Br": {"Vzz_1e21_V_per_m2": -16.2, "asymmetry": 0.44, "Vzz_axis": "at right angles to c", "isotope": "79Br", "quadrupole_coupling_size_MHz": 121, "highest_NQR_line_MHz": 62.6}}}, "structure": {"cell": {"a": 7.391, "c": 6.165}, "sites": [["Ti", "2a", 0, 0, 0], ["H", "4f", "1/3", "2/3", 0.1896], ["Br", "6h", 0.8381, 0.6762, 0.25]], "relaxed_in": "r²SCAN+U+rVV10 (U = 1.4 eV on Ti)", "starting_structure": "a calculated one from the Alexandria database"}, "ground_state": {"method": "r²SCAN+U+rVV10", "program": "dft", "energy_above_hull_meV_per_atom": 26, "magnetic_order": "antiferromagnetic", "kind_of_order_is_decided_in_this_method": false}, "notes_on_the_results": {"notes": ["By Löwdin's projections, Br's p orbital along the axis of Vzz holds 1.88 electrons, and the two across it 1.75 each on average. These counts move charge from anions to cations, so they compare only between sites with like neighbours, and to about 0.03 electron. In our tests an imbalance of under 0.2 electron followed the gradient poorly.", "The remaining notes are on the crystal's structure and ground state.", "The magnetic order is undecided, since the states that were compared may fill their orbitals differently.", "The electrons with a U may settle in several states, and this is the lowest that a search found in this cell."]}, "run_times": {"this_property": ["r²SCAN+U+rVV10 single point with electric field gradients (24 atoms, 90 k-points, spin-polarised): 38 s on 16 vCPUs (Intel Xeon).", "r²SCAN+U+rVV10 single point (24 atoms, 90 k-points, spin-polarised): 25 s on 16 vCPUs (AMD EPYC).", "Together these used 17 vCPU-minutes."]}}